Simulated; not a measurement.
{"formula": "InGaP2", "space_group": "P-4m2", "property": "vacancy", "of": {"defect": "Ga vacancy", "ends_as": "P on Ga's site beside a vacancy of P", "charge": 0}, "method": {"name": "r²SCAN supercell, relaxed in a fixed cell", "program": "dft", "known_error": "In 25 pure metals the vacancy's energy was 0.3 eV from the measured one on average and up to 1.1 eV off, and five vacancies other than O's in compounds with a gap were 0.2 to 1.1 eV too low; no alloy or metallic compound was checked, and of magnetic compounds only two oxides, whose O vacancies were 0.3 and 0.9 eV too high."}, "notes": ["It is in a supercell of 64 atoms that repeats every 11.4 Å.", "In the compound the chemical potential of Ga is at most its element's, and wherever it is lower, the vacancy costs less by as much.", "Only the neutral defect was calculated, though in a crystal with a gap a charged one may cost less.", "The remaining notes are on the crystal's structure and ground state.", "The gap in r²SCAN is typically 20 to 30% too narrow, by our tests."], "caution": "Some of these results are doubtful; see the notes after them.", "structure": {"cell": {"a": 4.002, "c": 5.718}, "sites": [["In", "1a", 0, 0, 0], ["Ga", "1c", 0.5, 0.5, 0.5], ["P", "2g", 0, 0.5, 0.2714]], "relaxed_in": "r²SCAN", "starting_structure": "an ordered model of a disordered alloy, made by putting other elements into a structure from the Materials Project or the Crystallography Open Database and relaxing it with the learned potential PET-OMat"}, "values": {"formation_energy_with_its_atom_put_in_its_element_eV": 3.9, "the_same_with_no_atom_moved_eV": 4.86, "element_as": "α-Ga (space group Cmce)", "change_of_net_moment_muB": 1.0}, "ground_state": {"method": "r²SCAN", "program": "dft", "energy_above_hull_meV_per_atom": 29, "magnetic_order": "none"}, "notes_on_the_results": {"notes": ["The energy with no atom moved is rough, since it adds the gain by relaxing as found on the relaxation's coarser k-points.", "Relaxing moves the nearest atoms: 4 P by 0.05 to 2.31 Å inwards. One P atom moves into the empty site and leaves its own, so the defect is an antisite beside a vacancy of P. The distances that shorten by 0.4 Å or more, to under 3.6 Å, are 1 In–In from 4.00 to 2.96 Å, 1 P–P from 4.00 to 2.25 Å, 2 P–P from 3.85 to 2.28 Å and 2 Ga–In from 4.02 to 3.57 Å.", "The crystal's gap in r²SCAN is 1.36 eV, and the vacancy leaves 1.0 electrons in it, about 0.7 eV above the valence band.", "A learned potential (PET-OMat) gave DFT its first guess, and found no other low minimum by pushing the atoms around this vacancy. Three further starting structures for DFT had a new bond between two of the vacancy's anions, or one anion moved into the empty site. One of the second kind gave the lowest form. Such a search can miss a still lower form. Also relaxed: the same site from its first guess, 0.82 eV higher (its largest move is P's 0.15 Å); the same site from a starting structure with bonded anions, 1.45 eV higher (its largest move is P's 0.84 Å and its shortest new contact is P–P at 2.33 Å). Part of that comparison is only on the relaxation's coarser k-points.", "The remaining notes are on the crystal's structure and ground state.", "Another structure of this formula, one from Alexandria in space group I-42d, lies 17 meV per atom below the crystal."]}, "run_times": {"this_property": ["The learned potential PET-OMat, relaxations of a supercell with a vacancy (63 atoms, 1 defect position): 38 s on 16 vCPUs (AMD EPYC).", "r²SCAN relaxation in a fixed cell, 5 runs (63 atoms, 4 k-points): from 20 s (5 steps) to 85 s (8 steps) on 16 vCPUs, summing to 4.5 min.", "r²SCAN relaxation in a fixed cell, 2 runs (4 k-points): 2.2 min (64 atoms, 6 steps) and 4.3 min (63 atoms, 9 steps) on 4 vCPUs (Intel Xeon).", "r²SCAN single point, 8 runs (63 atoms): from 24 s (4 k-points, spin-polarised) to 4.5 min (3×3×3 k-mesh, spin-polarised) on 16 vCPUs, summing to 10 min.", "r²SCAN single point, 8 runs: from 5 s (4 atoms, 64 k-points) to 3.5 min (63 atoms, 4 k-points, spin-polarised) on 4 vCPUs, summing to 13 min.", "Together these used 5.4 vCPU-hours.", "Its runs, timed or not, include those on the perfect crystal, but not any shared ones behind its element's energy."]}}